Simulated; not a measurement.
{"film": "Mo", "face": "Mo(321)", "precursor": "MoCl5", "co_reactants": ["O2", "H2"], "about": "A calculated cycle of thermal atomic layer deposition (ALD), in growth on one face of the film itself, so it says nothing of nucleation on another material. Its values are calculated, and use a measurement only where they say so. The precursor and the process may never have been tried, and volatility wasn't calculated. * marks an adsorbed species, (g) a gas and (s) a solid. Formulas show which atoms are joined, and no multiple bonds.", "caveat": "In rev-vdW-DF2's tests of this slab with Cl, CO and an adatom, a finer k-mesh than the energies' moved an energy of adsorption by up to 0.02 eV (0.9%), a wider cell (where the site was the same) by 0.010 eV (0.5%), and more held layers by 0.007 eV (0.4%), where the percentages are of those energies' mean size.", "series": ["Thermal ALD on Mo(321) with O2 and then H2, in which the metal's precursor changes", "Thermal ALD on Mo(321) from MoCl5, in which the co-reactant changes", "Thermal ALD from MoCl5 and O2 and then H2, in which the film or its face changes"], "conditions": "MoCl5 at 10 Pa for 2 s, then O2 at 100 Pa for 10 s, then H2 at 100 Pa for 10 s, each followed by 5 s in vacuum.", "method": {"slab": "The slab was cut from the crystal at rev-vdW-DF2's lattice (a = 3.149 Å), and is 8.2 Å thick, with its lowest 45% of atoms held. It has narrow (110) terraces, between close-packed steps.", "dft": "Plane-wave PAW DFT in our DFT code. Each adsorbed fragment and each step was calculated alone on a slab about 11 to 14 Å wide. Learned potentials proposed poses and paths, and rev-vdW-DF2 gave the structures and the adsorbates' harmonic vibrations. r²SCAN+rVV10, optB88-vdW and RPBE are single points on those. optB88-vdW is close kin to rev-vdW-DF2, so their agreement shows little. RPBE has no dispersion, and can leave a molecule unbound on those structures, which acts as a false barrier to its landing, so its kinetics means little for bulky precursors.", "network": "The steps were listed by rule: the loss of each ligand, the scissions of small fragments, chosen transfers of H and of ligands, and the ways to volatile products. A step outside that list may be faster. A metal complex or silane that any of our cycles doses is taken only in the pose in which it lands, even where a step makes it on the face. Some have a form that is lower by 0.2 to about 2 eV, so such a step can be far too slow.", "rates": "Harmonic transition-state theory, on the adsorbates' own modes less a saddle's lowest, with those under 50 cm⁻¹ raised to that, and ideal gases with their full entropy. There's no tunnelling, and equivalent paths count once. Diffusion and a molecule's landing in its adsorbed state are assumed to have no barrier. An atom joins or leaves a solid, with no barrier, as a bare adatom. On a flat face a lone one usually lies well above the solid, so the last ligand may leave more easily at a real step or island. A metal atom can also do so with one of the face's O, as at a kink, and in a further run with one halogen. Either can give etching, which may or may not be real. Where DFT's layers of a compound film's own elements, or of Al or Zn, gather into islands, atoms also pass straight between those and the solids, which can speed etching as well as growth, though a step's values are a lone adatom's. Other atoms first have to leave theirs.", "simulation": "Our own mean-field rate equations, with 15 sites a nm² and nothing fitted to measurements, ran from the clean face for up to 100 cycles. Residues can go on building up for thousands, so even a growth that isn't marked as still changing may later fall, or stop. By-products never return, one with a metal, Si or B but no C or H leaves no faster than its vapour pressure in that functional allows (where it isn't also a reactant, and the calculated solids and 100 Pa of O2 can make it up; RPBE's is often many powers of ten above the others', and can give false etching), and the face keeps its structure. In a cycle, residues stay on top and block the face, and a solid that their chemical potentials favour is only noted. The precursor was also run by itself, on the steps that all its cycles on this face share, and once more with its metal's carbides, nitrides, oxides and phosphides free to grow and one atomic layer of the film within reach. Any carbon of its own can also become graphite, with no barrier, in a third such run, and in no other. In those three its own O, and its N except on a nitride, are crowded as its other fragments are. No other solid has a surface of its own, so the model can miss the growth of an oxide that ends a real window. The cycles ended sooner only where they repeated exactly, or were very slow to integrate. Any others are marked as still changing if their deposit varied by over 5% plus 0.005 atoms a nm² in the last 30, unless they swing. A swing's mean can depend on the time steps. Bare foreign adatoms that are under 1e-20 a site name no solid, unless the face also holds islands of them, or bare carbon chains.", "crowding": "A fragment's binding weakens as in DFT's layers of it, or of one with the same two or more atoms other than H, and steeply beyond the densest, which a small cell can make too sharp for a large ligand. Any other, and NH3, is raised by the layer's spreading pressure times its van der Waals footprint, and if it's volatile by at most its binding. Any attraction in DFT's layers is left out, unless single atoms gather into islands. A gas with a calculated vapour pressure counts as volatile above 1e-4 Pa, a sharp switch that can itself start or stop the growth. Only this cycle's own layers lend their curves, so another cycle on this face may crowd the same fragment differently. A molecule that may lie on top of the layer takes almost no room, so one that evaporates slowly can pile up past a layer. A metal complex's saddle is raised as its reactants are, and any other by the mean of its two sides. There are no hydrogen bonds between unlike species, so NH3 and H2O are hindered too much. In 5678 of our rev-vdW-DF2 calculations of a fragment or a saddle in a layer of another, made after this rule was chosen, the mean rise was 0.52 eV, and 0.80 eV by this rule, whose mean error was 0.50 eV (77% of the rises' mean size). 40% of those layers were of O, CO, Cl or F, and 75% on pure metals. A full layer can jam, since a step's products need their whole size in it, which can give a false lack of growth. Growth can be very sensitive to those sizes: making one residue 7% smaller cut one cycle's a hundredfold, and giving fragments that differ only in H their own sizes, in place of one, moved some onsets by over 200 K, in several functionals alike. The model also assumes that H crowds only H, that bare metal atoms crowd only each other, that a co-reactant's own O, N, halogen, Si, B, Al or Zn species crowd only each other (but for O beside a halide or oxide precursor), and that all the rest crowd each other. In DFT's layers those groups do crowd each other. The assumption stands in for a real layer's defects and for reactions on top of it, so the groups' amounts can add up to more than a real face holds. One further run has a single group."}, "checks_against_measurements": ["This model missed our pass mark against published processes (70% of each outcome right, and temperatures within 50 K, better than guessing their median and 75% in order). So did an earlier version, whose cases guided its changes. It ran at its own doses, on flat faces, and is fitted to no case, but wasn't built blind to any. Growth counted, self-limited or not, at any temperature that the paper tried, unless one foreign solid stayed favoured. The figures are rev-vdW-DF2's. Its new cases are too few for a pass. Of 6 processes that grew the metal, it grew it in 3, but all of those are just old cases with one more dose. In 6 that grew an oxide or a nitride, it grew no metal, but nothing else either. For 7 precursors, its temperatures of decomposition were a mean 219 K from the published ones (42% of the absolute temperature; +162 K with its sign), or 120 K (23%; +40 K) if their carbon can become graphite, against 85 K for guessing their median. Many of the published ones are only upper bounds, and one is disputed. On the old cases, which are no test of the changes, it grew the metal in 19 of the 24 that did (RPBE in 4, and rev-vdW-DF2 in 2 if every adsorbate crowds every other), and wrongly in 3 of the 11 that didn't. It was off by 78 K (16%; +58 K) in 18 lowest reported temperatures of growth, against 47 K for guessing, and by 267 K (50%; +255 K) in 8 of decomposition, or 126 K (24%; +37 K) with graphite, against 86 K. Temperatures outside 50 to 650 °C count as those ends, and without graphite 9 of the 15 precursors didn't decompose below 650 °C. Most of the processes that grew the metal burn the ligands of Ru, Rh or Ir, and none confirms the model's growth from a chloride, or of a silicide or an aluminide.", "Against the tabulated enthalpies of 26 whole reactions of 12 precursors (halides, carbonyls and RuO₄), for each molecule of precursor, the mean absolute error was 1.57 eV (47% of the mean size) in rev-vdW-DF2, 1.59 (47%) in r²SCAN+rVV10, 1.94 (57%) in optB88-vdW and 1.76 (52%) in RPBE. Every one was too far uphill in every method, so the methods' spread doesn't show this error. VASP repeated three of them in all but RPBE, and was a further 0.05 to 0.36 eV uphill (2% to 13% of the error). In rev-vdW-DF2, 93 differences between them of over 0.3 eV (5.1 on average) were 15% off, and 95% had the right sign. So rev-vdW-DF2 missed our pass mark (0.5 eV and 15%). For 3 that burn two precursors' ligands, the mean absolute error was 5.53 eV (8.9% of the mean size) in rev-vdW-DF2, 4.46 (7.1%) in r²SCAN+rVV10, 5.67 (9.1%) in optB88-vdW and 4.88 (7.8%) in RPBE. So rev-vdW-DF2 missed our pass mark (the same).", "Against 15 barriers of small molecules on Ru, Rh, Ir and NiAl, derived from measurements (three are those of functionals that match molecular beams, one of them RPBE), the mean absolute error was 0.41 eV (46% of the mean size) in rev-vdW-DF2, 0.50 (55%) in r²SCAN+rVV10, 0.35 (39%) in optB88-vdW and 0.16 (18%) in RPBE. On average rev-vdW-DF2 put the 7 from the gas 0.56 eV (77%) too low, the 5 splittings on the surface 0.29 eV (31%) too low and the 3 recombinations 0.28 eV (22%) too high. In rev-vdW-DF2, 29 differences between them of over 0.2 eV (0.87 on average) were 58% off, and 86% had the right sign. So rev-vdW-DF2 missed our pass mark (0.2 eV and 25%, with differences under 50% off and 85% right in sign). RPBE met it. Trends between faces are barely tested. No measured case had a halogen, a precursor or a large ligand, or was on Mo or a silicide.", "Against 9 binding energies of H, O and small molecules on Ru, Rh and Ir, derived from measurements, the mean absolute error was 0.33 eV (29% of the mean size) in rev-vdW-DF2, 0.49 (43%) in r²SCAN+rVV10, 0.33 (29%) in optB88-vdW and 0.29 (25%) in RPBE. In rev-vdW-DF2, all of them were too strong. RPBE's error is mostly that of NH₃ and two alkanes, which it binds too weakly or not at all. In rev-vdW-DF2, 7 differences between them of over 0.2 eV (0.61 on average) were 25% off, and 100% had the right sign. So rev-vdW-DF2 missed our pass mark (0.2 eV and 25%, with differences under 50% off and 85% right in sign). Trends between faces are barely tested. No measured case had a halogen, a precursor or a large ligand, or was on Mo or a compound."], "this_network": {"fragments": 24, "steps": {"with a saddle": 19, "with no saddle on their lowest proposed path": 8, "with an estimated top": 3, "dropped, since a fragment of theirs falls apart by itself": 2, "left out for want of a value": 1}, "layers": 4, "left_out": ["H2* + Cl* → HCl* + H*"]}, "how_steps_are_given": "Each functional's list is the reaction energy and the barrier (electronic, in eV), and log10 of the rate constant per second at 200, 300 and 400 °C. All are for the bare face, and count from reactants that lie apart, so crowding changes them. A rate is the constant times each reactant's coverage, and a landing's is for one site at its dose's pressure. The bonds and the prefactor are rev-vdW-DF2's, and the prefactor goes with the electronic barrier at 300 °C. The lists of fastest steps rank only scissions, chosen transfers and desorption, and not additions or most other reverse steps, which may be faster.", "cycle": {"simulation": "rev-vdW-DF2's at 400 °C", "outcome": "no growth of Mo, with solid MoO2 favoured", "route": "A closed route for one unit of film, which doesn't run at any useful rate. It's pieced together from the commonest steps in any of that simulation's cycles, with a preference for taking up a co-reactant and for ordinary by-products. On balance this route takes up no O2.", "net": {"reaction": "MoCl5(g) + 5/2 H2(g) → Mo(s) + 5 HCl(g)", "electronic energy, and free energy at 200, 300 and 400 °C with each gas at 1 bar, in eV": {"rev-vdW-DF2": [0.67, -0.34, -0.55, -0.76], "r²SCAN+rVV10": [0.77, -0.23, -0.45, -0.65], "optB88-vdW": [1.02, 0.02, -0.2, -0.4], "RPBE": [0.49, -0.52, -0.73, -0.94]}, "agreement": "The functionals agree on the sign at 300 °C, where they differ by up to 0.53 eV, or 110% of its mean size.", "by_other_methods": {"about": "Enthalpy at 298 K, partly from measurement. The gases and the solid's free atoms are in each method, in Gaussians, with rev-vdW-DF2's vibrations. The atoms condense by their elements' measured enthalpies of sublimation (CRC Handbook, 2000), and a compound forms from its elements in rev-vdW-DF2. It has no spin–orbit coupling, whose lowering of a heavy atom would put deposition further downhill. No rate or simulation uses it. Against the tabulated enthalpies of 12 reductions of gaseous halides and oxides by H₂, the mean absolute error was 0.46 eV (20% of the mean size) in ωB97M-V, 0.55 (23%) in ωB97M(2) and 0.35 (15%) in CCSD(T). So ωB97M-V missed our pass mark (0.5 eV and 15%). On the 26 reactions by which the slabs' methods were checked, the mean absolute error was 0.72 eV (21% of the mean size) in ωB97M-V, 0.85 (25%) in ωB97M(2) and 0.32 (9.4%) in CCSD(T). On the 3 that burn ligands, the mean absolute error was 1.68 eV (2.7% of the mean size) in ωB97M-V, 1.68 (2.7%) in ωB97M(2) and 0.32 (2.1%) in CCSD(T) (on the 1 that gave a value). No scored case had Rh or Ir.", "enthalpy_at_25_°C_eV": {"CCSD(T)": -1.01, "ωB97M-V": -1.13, "ωB97M(2)": -0.66}}}, "doses": [{"dose": "MoCl5", "sum": "MoCl5(g) + 5 H* → Mo(s) + 5 HCl(g)", "steps": [{"step": "MoCl5(g) → MoCl5*", "rev-vdW-DF2": [-7.03, 0.0, 3.7, 3.6, 3.6], "r²SCAN+rVV10": [-7.63, 0.0, 3.7, 3.6, 3.6], "optB88-vdW": [-6.9, 0.0, 3.7, 3.6, 3.6], "RPBE": [-4.84, 0.0, 3.7, 3.6, 3.6]}, {"step": "MoCl5* → MoCl2* + 3 Cl*, with no saddle by assumption", "note": "Many starts of MoCl5* fell apart as they relaxed on the learned potential PET-MAD, so the simulation lets it split and rejoin with no saddle, beside any path that has one. DFT didn't test that.", "reaction_energy_eV": {"rev-vdW-DF2": -3.47, "r²SCAN+rVV10": -3.67, "optB88-vdW": -3.5, "RPBE": -3.93}}, {"step": "MoCl2* → MoCl* + Cl*", "rev-vdW-DF2": [-0.35, 0.17, 11.2, 11.5, 11.7], "r²SCAN+rVV10": [-0.43, 0.12, 11.7, 11.9, 12.1], "optB88-vdW": [-0.35, 0.17, 11.2, 11.5, 11.7], "RPBE": [-0.48, 0.14, 11.5, 11.7, 11.9], "bonds_at_the_saddle": "Mo–Cl 2.72 Å", "log10_prefactor": 13.0}, {"step": "MoCl* → Mo* + Cl*", "rev-vdW-DF2": [-0.07, 0.25, 10.2, 10.7, 11.0], "r²SCAN+rVV10": [-0.05, 0.3, 9.7, 10.2, 10.6], "optB88-vdW": [-0.1, 0.22, 10.5, 10.9, 11.2], "RPBE": [-0.13, 0.24, 10.3, 10.8, 11.1], "bonds_at_the_saddle": "Mo–Cl 2.88 Å", "log10_prefactor": 12.9}, {"step": "Mo* → Mo(s)", "reaction_energy_eV": {"rev-vdW-DF2": -0.52, "r²SCAN+rVV10": -0.58, "optB88-vdW": -0.5, "RPBE": -0.5}}, {"step": "HCl* → HCl(g)", "times": "5", "rev-vdW-DF2": [0.41, 0.41, 10.5, 11.2, 11.6], "r²SCAN+rVV10": [0.52, 0.52, 9.4, 10.2, 10.8], "optB88-vdW": [0.41, 0.41, 10.5, 11.2, 11.6], "RPBE": [-0.03, 0.0, 13.0, 13.1, 13.1], "log10_prefactor": 14.8}, {"step": "Cl* + OH* → HCl* + O*", "times": "5", "note": "Its lowest proposed path had no saddle. Any further barrier is the height of a pose on that path over the lowest one.", "rev-vdW-DF2": [1.99, 1.99, -6.7, -3.0, -0.5], "r²SCAN+rVV10": [2.15, 2.15, -8.3, -4.4, -1.6], "optB88-vdW": [2.03, 2.03, -7.1, -3.4, -0.8], "RPBE": [2.13, 2.13, -8.1, -4.2, -1.4], "log10_prefactor": 14.5}, {"step": "H* + O* → OH*", "times": "5", "rev-vdW-DF2": [0.78, 1.6, -3.4, -0.5, 1.6], "r²SCAN+rVV10": [0.85, 1.74, -5.0, -1.8, 0.5], "optB88-vdW": [0.78, 1.66, -4.1, -1.1, 1.1], "RPBE": [0.66, 1.68, -4.3, -1.2, 1.0], "bonds_at_the_saddle": "O–H 1.29 Å", "log10_prefactor": 13.6}]}, {"dose": "H2", "sum": "5/2 H2(g) → 5 H*", "steps": [{"step": "H2(g) → H2*", "times": "5/2", "rev-vdW-DF2": [-0.44, 0.0, 5.8, 5.7, 5.7], "r²SCAN+rVV10": [-0.57, 0.0, 5.8, 5.7, 5.7], "optB88-vdW": [-0.41, 0.0, 5.8, 5.7, 5.7], "RPBE": [-0.27, 0.0, 5.8, 5.7, 5.7]}, {"step": "H2* → 2 H*", "times": "5/2", "rev-vdW-DF2": [-1.09, 0.04, 13.0, 13.1, 13.1], "r²SCAN+rVV10": [-1.22, 0.01, 13.0, 13.1, 13.1], "optB88-vdW": [-1.1, 0.05, 13.0, 13.1, 13.1], "RPBE": [-1.1, 0.03, 13.0, 13.1, 13.1], "bonds_at_the_saddle": "H–H 1.11 Å", "log10_prefactor": 13.4}]}]}, "competing_reactions": {"fastest_steps_of_each_reactant_and_ligand": {"MoCl5*": [{"step": "MoCl5* → MoCl2* + 3 Cl*, with no saddle by assumption", "values": "as above"}, {"step": "MoCl5* → MoCl4* + Cl*", "note": "In DFT further bonds parted beyond its top.", "rev-vdW-DF2": [-1.16, 0.0, 12.3, 12.3, 12.3], "r²SCAN+rVV10": [-1.27, 0.0, 12.5, 12.5, 12.4], "optB88-vdW": [-1.25, 0.0, 12.3, 12.3, 12.3], "RPBE": [-1.3, 0.0, 12.4, 12.4, 12.4], "bonds_at_the_saddle": "Mo–Cl 2.58 Å", "log10_prefactor": 12.3}, {"step": "MoCl5* → MoCl5(g)", "rev-vdW-DF2": [7.03, 7.03, -55.7, -42.9, -33.9], "r²SCAN+rVV10": [7.63, 7.63, -62.2, -48.2, -38.4], "optB88-vdW": [6.9, 6.9, -54.4, -41.8, -32.9], "RPBE": [4.84, 4.84, -32.4, -23.6, -17.5], "log10_prefactor": 18.9}], "O2*": [{"step": "O2* → 2 O*", "note": "Its lowest proposed path had no saddle. Any further barrier is the height of a pose on that path over the lowest one.", "rev-vdW-DF2": [-4.68, 0.0, 13.0, 13.1, 13.1], "r²SCAN+rVV10": [-4.94, 0.0, 13.0, 13.1, 13.1], "optB88-vdW": [-4.68, 0.0, 13.0, 13.1, 13.1], "RPBE": [-4.44, 0.0, 13.0, 13.1, 13.1], "log10_prefactor": 13.1}, {"step": "O2* → O2(g)", "rev-vdW-DF2": [3.82, 3.82, -23.7, -16.7, -11.8], "r²SCAN+rVV10": [3.92, 3.92, -24.7, -17.6, -12.6], "optB88-vdW": [3.86, 3.86, -24.1, -17.1, -12.1], "RPBE": [3.13, 3.13, -16.4, -10.7, -6.7], "log10_prefactor": 16.9}], "H2*": [{"step": "H2* → 2 H*", "values": "as above"}, {"step": "H2* → H2(g)", "rev-vdW-DF2": [0.44, 0.44, 10.3, 11.0, 11.5], "r²SCAN+rVV10": [0.57, 0.57, 8.9, 9.9, 10.5], "optB88-vdW": [0.41, 0.41, 10.6, 11.3, 11.8], "RPBE": [0.27, 0.27, 12.1, 12.5, 12.8], "log10_prefactor": 14.9}]}, "the_precursor_alone": {"about": "One dose and purge of the precursor on the clean face at 400 °C, in rev-vdW-DF2's simulation.", "gases_given_off_less_taken_up_per_nm2": {"MoCl5(g)": -400, "MoCl4(g)": 400, "Cl2(g)": 200, "Cl(g)": 0.008}, "left_on_each_nm2": {"Cl*": 11}, "doubt": "For its gases to leave at 400 °C, the model's crowding has to weaken their binding: MoCl4's by at least 3.4 eV and Cl2's by at least 4.3 eV. On a real face they may stay, or react in another way.", "one_of_its_routes": "MoCl5(g) → MoCl4(g) + 1/2 Cl2(g)", "steps": [{"step": "MoCl5(g) → MoCl5*", "values": "as above"}, {"step": "MoCl5* → MoCl4* + Cl*", "values": "as above"}, {"step": "MoCl4* → MoCl4(g)", "rev-vdW-DF2": [5.97, 5.97, -44.8, -33.9, -26.3], "r²SCAN+rVV10": [6.21, 6.21, -47.5, -36.1, -28.2], "optB88-vdW": [5.9, 5.9, -44.1, -33.3, -25.8], "RPBE": [3.86, 3.86, -22.4, -15.4, -10.5], "log10_prefactor": 18.5}, {"step": "2 Cl* → Cl2(g)", "times": "1/2", "note": "No minimum was found for Cl2*, whose pieces stand for it.", "rev-vdW-DF2": [6.57, 6.57, -53.7, -41.7, -33.2], "r²SCAN+rVV10": [7.18, 7.18, -60.2, -47.0, -37.8], "optB88-vdW": [6.62, 6.62, -54.3, -42.1, -33.6], "RPBE": [5.96, 5.96, -47.2, -36.3, -28.6], "log10_prefactor": 16.1}]}, "by_thermodynamics": {"about": "Each reactant's most favourable overall reaction by itself or with the film, whatever its rate, among the calculated solids and this network's gases, by rev-vdW-DF2's free energy at 300 °C.", "MoCl5": {"reaction": "3/2 Mo(s) + MoCl5(g) → 5/2 MoCl2(s)", "electronic energy, and free energy at 200, 300 and 400 °C with each gas at 1 bar, in eV": {"rev-vdW-DF2": [-3.11, -1.89, -1.65, -1.41], "r²SCAN+rVV10": [-3.41, -2.19, -1.95, -1.71], "optB88-vdW": [-3.35, -2.12, -1.88, -1.64], "RPBE": [-1.74, -0.52, -0.28, -0.04]}, "agreement": "The functionals agree on the sign at 300 °C, where they differ by up to 1.67 eV, or 116% of its mean size."}, "O2": {"reaction": "Mo(s) + O2(g) → MoO2(s)", "electronic energy, and free energy at 200, 300 and 400 °C with each gas at 1 bar, in eV": {"rev-vdW-DF2": [-6.27, -5.32, -5.13, -4.94], "r²SCAN+rVV10": [-6.48, -5.53, -5.34, -5.15], "optB88-vdW": [-6.56, -5.61, -5.42, -5.23], "RPBE": [-5.19, -4.23, -4.04, -3.86]}, "agreement": "The functionals agree on the sign at 300 °C, where they differ by up to 1.38 eV, or 28% of its mean size."}, "H2": "none"}, "decomposition_in_the_gas": {"method": "Single points in Gaussian bases in our DFT code, on PBE0-D3(BJ) structures, for the single steps that a search with the learned potential OrbMol-v2 found likeliest. Saddles have transition-state theory's rates, and bonds that break without one a ceiling, from rejoining at every collision. The rates are for 10 Pa of the vapour in 100 Pa of N2, and are forward ones alone, so less is lost where the products rejoin. Surfaces, chains and routes of several steps aren't counted, and can be far faster. Against 5 measured rates of silanes' and aluminium alkyls' eliminations at high pressure, the rates were off by a mean factor of 18.1 in ωB97M-V, 19.8 in PBE0-D3(BJ) and 86.0 in r²SCAN-D4. As free-energy barriers, in ωB97M-V, 8 differences between them of over 0.2 eV (0.68 on average) were 29% off, and 100% had the right sign. So ωB97M-V missed our pass mark (tenfold, with differences under 50% off and 85% right in sign). No transition metal's rate was checked, nor the slowing at low pressure. These rates aren't in the simulation.", "MoCl5": {"fastest_at_400_°C": "MoCl5 → MoCl4 + Cl", "log10 of a ceiling on the calculated channels' forward rate per second at 200, 300 and 400 °C": {"ωB97M-V": [-2.2, 0.4, 2.0], "PBE0-D3(BJ)": [-3.7, -0.8, 1.1], "r²SCAN-D4": [-5.9, -2.4, -0.1], "ωB97M(2)": [-4.0, -1.0, 0.9], "CCSD(T)": [-3.0, -0.3, 1.5]}}, "O2": {"fastest_at_400_°C": "O2 → 2 O", "log10 of a ceiling on the calculated channels' forward rate per second at 200, 300 and 400 °C": {"ωB97M-V": [-48.3, -38.7, -32.0], "PBE0-D3(BJ)": [-49.1, -39.4, -32.5], "r²SCAN-D4": [-51.4, -41.2, -34.1], "ωB97M(2)": [-47.9, -38.4, -31.7], "CCSD(T)": [-45.8, -36.6, -30.2]}}, "H2": {"fastest_at_400_°C": "H2 → 2 H", "log10 of a ceiling on the calculated channels' forward rate per second at 200, 300 and 400 °C": {"ωB97M-V": [-39.8, -31.6, -25.8], "PBE0-D3(BJ)": [-38.0, -30.1, -24.5], "r²SCAN-D4": [-39.4, -31.3, -25.6], "ωB97M(2)": [-39.8, -31.6, -25.8], "CCSD(T)": [-40.2, -31.9, -26.1]}}}}, "simulated_growth": {"about": "Simulated every 25 °C. Growth is the metal's atoms a nm² in the last cycle, and counts from 0.15. It's unlimited, as in chemical vapour deposition, if it's over 30 or if a dose of the precursor by itself still deposits over a quarter as much after 200 to 1,900 s of it, on the shared steps, which lack any traps or routes that this cycle's add. That deposit may then still be changing, by tenfold or more. What one reactant deposits otherwise is named at about that share, and etching is a net loss of the metal. Such rates assume an endless supply of gas. Self-limited growth needn't be saturated, since the cycle may clear the residues that stop a reactant by itself. A window is where growth is self-limited, the metal's share of the deposit is within 9 at.% of the film's, the precursor doesn't go on depositing with its residues, and no foreign solid is named. One is named only if it's favoured at the end of every dose (in unlimited growth, of the precursor's), among the elements and the incomplete set of compounds, nearly all binary, that were calculated. The face also has to hold over one atom a nm² of each of its foreign elements, even if only in whole ligands, so a solid may be favoured within a window too. Of several, the one that gains most for each of its atoms is named, though another may be more stable. All four functionals put every checked deposition from a halide, a carbonyl or RuO4 too far uphill, by about half of its enthalpy's mean size, so a lack of growth, or etching, may be false even where they agree.", "doubt": "In the model all sites are alike, and each fragment and top has the best place that was found, so on this face every site can act as the step's edge, and the terraces have no paths of their own. Near or below the simulated amounts of O*, DFT's layers rebuild the face or react, so their saturation is unsure, and a real face may go on reacting.", "rev-vdW-DF2": {"outcomes": {"50 to 400 °C": "no growth of Mo, with solid MoO2 favoured", "425 to 475 °C": "no growth of Mo", "500 to 650 °C": "etching"}, "°C": [100, 150, 200, 250, 300, 350, 400], "Mo in a cycle": [0, 0, 0, 0, 0, 0, 0], "Mo from the precursor alone": [0, 0, 0, 0, 0, 0, -0.026], "at_400_°C_where_the_cycles_give_no_growth": {"left_on_each_nm2": {"O*": 19}}}, "r²SCAN+rVV10": {"outcomes": {"50 to 375 °C": "no growth of Mo, with solid MoO2 favoured", "400 to 475 °C": "no growth of Mo", "500 to 650 °C": "etching"}, "°C": [100, 150, 200, 250, 300, 350, 400], "Mo in a cycle": [0, 0, 0, 0, 0, 0, 0], "Mo from the precursor alone": [0, 0, 0, 0, 0, 0, 0], "at_400_°C_where_the_cycles_give_no_growth": {"left_on_each_nm2": {"O*": 19}}}, "optB88-vdW": {"outcomes": {"50 to 475 °C": "no growth of Mo, with solid MoO2 favoured", "500 to 650 °C": "etching"}, "°C": [100, 150, 200, 250, 300, 350, 400], "Mo in a cycle": [0, 0, 0, 0, 0, 0, 0], "Mo from the precursor alone": [0, 0, 0, 0, 0, 0, -0.068], "at_400_°C_where_the_cycles_give_no_growth": {"left_on_each_nm2": {"O*": 21}}}, "RPBE": {"outcomes": {"50 to 400 °C": "no growth of Mo, with solid Mo4O11 favoured", "425 to 650 °C": "etching"}, "°C": [100, 150, 200, 250, 300, 350, 400], "Mo in a cycle": [0, 0, 0, 0, 0, 0, -0.018], "Mo from the precursor alone": [0, 0, 0, -0.089, -0.95, -32000, -31000], "at_400_°C_where_the_cycles_give_no_growth": {"left_on_each_nm2": {"O*": 16}}}, "rev-vdW-DF2, if every adsorbate crowds every other": {"50 to 650 °C": "no growth of Mo, with solid MoO2 favoured"}, "rev-vdW-DF2, if a metal atom can join or leave the film with one halogen, as at a kink": {"50 to 400 °C": "no growth of Mo, with solid MoO2 favoured", "425 to 475 °C": "no growth of Mo", "500 to 650 °C": "etching"}}, "one_simulated_cycle": {"about": "Cycle 3 of rev-vdW-DF2's simulation at 400 °C, on each nm². Only the largest amounts are given.", "doses": [{"dose": "MoCl5", "gases_given_off_less_taken_up": {"MoCl5(g)": -1.5, "MoOCl4(g)": 0.81, "Cl2(g)": 0.74, "MoCl4(g)": 0.67}, "left_after_its_purge": {"O*": 18}}, {"dose": "O2", "gases_given_off_less_taken_up": {"O2(g)": -2.0}, "left_after_its_purge": {"O*": 22}}, {"dose": "H2", "gases_given_off_less_taken_up": {"H2(g)": -3.3, "H2O(g)": 3.3}, "left_after_its_purge": {"O*": 19}}]}, "simulated_window_up_to_400_°C": {"rev-vdW-DF2": "none", "r²SCAN+rVV10": "none", "optB88-vdW": "none", "RPBE": "none", "agreement": "No functional has one.", "rev-vdW-DF2, if every adsorbate crowds every other": "none", "rev-vdW-DF2, if the steps whose tops weren't found have no barrier": "none", "rev-vdW-DF2, if a metal atom can join or leave the film with one halogen, as at a kink": "none"}}